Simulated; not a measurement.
{"defect": "interstitial O", "place": "1.9 Å from the electrode's outer plane at interface 2", "stack": "amorphous HfO₂ between Pt(111) electrodes", "series": ["Interstitial O, in a stack of amorphous HfO₂ between Pt(111) electrodes, by its depth", "Interstitial O at the interface, for amorphous HfO₂ between electrodes, by the electrode", "Interstitials at interface 2, in a stack of amorphous HfO₂ between Pt(111) electrodes, by the element"], "model": "The clean cell has 213 atoms and an area of 101 Å², with sides of 10.0 and 10.0 Å. It repeats the electrode and the oxide with no vacuum, so it's a shorted capacitor with two interfaces, whose outer planes of metal are 19.1 Å apart. The electrode is 5 atomic planes of fcc Pt(111). It has r²SCAN's lattice. The oxide has its exact formula, with no further oxygen for the electrode. So thin a glass lies partly in layers along the electrodes. The learned potential PET-MAD melted the oxide and cooled it over 19 ps to its bulk's density, with springs that kept the electrode whole and the layers from mixing. r²SCAN took the lowest of 3 such stacks, tried 28 local disturbances on it (none of the last round lowered it by over 0.06 eV), and relaxed its atoms and period. It is one model, and a real interface has many structures. A barrier comes from a straight line through the oxide's inner potentials, extended towards the metal, though in a glass they can bend. ", "method": "Plane-wave PAW DFT, with waves that fade out about a cutoff of 510 eV and end at 561, a shifted 2×2×1 k-mesh and 0.2 eV of Gaussian smearing, extrapolated to none. The meta-GGA r²SCAN relaxed all the atoms. The screened hybrid HSE06, the meta-GGA LAK and the GGA PBEsol are single points on its structures. Each functional's last run had a search for lower electronic states, and a free spin unless a note says otherwise. A hybrid gives the oxide the widest gap of these, and is the least suited to the metal. The learned potential PET-MAD tried it in 14 voids of this region, and relaxed 29 more starts around the best. r²SCAN relaxed 4 of the resulting forms. Before r²SCAN's lowest form was chosen, another learned potential relaxed 64 distortions of the best so far, and r²SCAN relaxed 3 of the new forms that it gave. The lattice is the clean stack's. Every formation energy includes r²SCAN's step to a 4×4×1 mesh, which is +0.08 eV. The oxide's band edges are its bulk's in the same functional, lined up by the potential at its inner atoms. A glass's lie in the tails of its bands. The cell is neutral, so any charge on the defect comes from the electrodes, whose Fermi level sets it. Every value is for this cell's 9.9 × 10¹³ defects per cm², with no correction to a lone defect. Inside the oxide that density favours smaller charges, lowers a positive defect's levels and raises a negative one's. No value has vibrations or temperature.", "known_errors": "Against 10 measured barriers for electrons, in stacks with stoichiometric interfaces, HSE06 was 1.34 eV off on average (42% of their size), mostly too low. That failed our check, as it did no better between like cases than predicting no change. Against 8 measured barriers for electrons, in stacks with oxidised interfaces, HSE06 was 0.80 eV off on average (25% of their size), mostly too low. That failed our check, as it did no better between like cases than predicting no change. A defect's shift of the barrier had the measured sign in 9 of 9 cases in HSE06, as a median over sites, though 7 of those medians were under 0.1 eV. No formation energy or size of a shift was checked. Where this model's barriers differ from a real gate's, a defect inside the oxide can take another charge there, and its energy differs by about its charge times that. In r²SCAN, doubling the cell's area (at one k-point) lowered the formation energies of charged defects inside the oxide by 0.07 to 0.21 eV in HfO₂ (four cases, averaging 3.5% of their mean size) and by 0.4 to 0.5 eV in SiO₂ (three, 23%). It moved two in amorphous Al₂O₃ by −0.1 and +0.7 eV, the second of which had rebuilt the small cell's glass, and two at an interface by up to 0.06 eV. A harder search, from other random starts, agreed within 0.02 eV in 22 of 23 sampled cases, and lowered one O vacancy in a glass by 1.4 eV (23%). Both used only PET-MAD. Further starts from another learned potential lowered 5 of 50 cases by over 0.1 eV, by a median of 0.4 eV (19%) and up to 4.8, and the method says whether this case had those. No search annealed, so a lower form can still be missed, above all in a glass.", "notes": ["In r²SCAN the bonding also changed over 5 Å from the defect (O171–Hf175), which is particular to this model, and the bands' shifts include that dipole.", "With a free spin HSE06 makes a false magnet of this electrode (0.46 μB on its average atom), so its values here have no spin.", "With a free spin LAK makes a false magnet of this electrode (0.43 μB on its average atom), so its values here have no spin."], "conventions": "A formation energy exchanges atoms with O₂ molecules. Edges and peaks count from the Fermi level, and the near atoms' places from the defect, with z rising through the oxide from interface 1 to 2. The barrier runs from the Fermi level to the oxide's conduction edge. The bands' shift fades towards a far electrode because the two are shorted. The barrier's shift follows that of the bands back to the nearer interface, and a positive one raises the electrode's effective work function. A peak is one in the density of Kohn–Sham states on the oxide's atoms near the defect, between −5 and +2.8 eV, and isn't a charge transition level. An orbital of both spins that lay wholly on those atoms would count as two states.", "formation_energy_eV": {"HSE06": -1.2, "LAK": -1.46, "r²SCAN": -1.55, "PBEsol": -1.55}, "electron_barrier_of_the_clean_interface_eV": {"HSE06": 3.43, "LAK": 2.94, "r²SCAN": 2.88, "PBEsol": 2.53}, "shift_of_that_barrier_eV": {"HSE06": 0.55, "LAK": 0.49, "r²SCAN": 0.47, "PBEsol": 0.42}, "agreement_of_the_functionals": {"formation_energy": "the same sign in all, with a spread of 0.35 eV, or 24% of its mean size", "shift_of_the_barrier": "the same sign in all, with a spread of 0.13 eV, or 27% of its mean size"}, "relaxed_structure": {"r²SCAN": {"bonds_angstrom": {"O214": {"Hf85": 2.03, "Pt5": 2.06, "Hf182": 2.21}}, "new_bonds_between_host_atoms_angstrom": {"Pt6–O91": 2.3, "O117–Hf175": 2.34}, "broken_bonds_angstrom": {"Pt14–O117": 3.17, "O171–Hf175": 3.28}, "largest_move_of_a_host_atom_angstrom": {"within 5 Å": 0.75, "beyond": 0.62}, "near_atoms_angstrom": {"O214": [0.0, 0.0, 0.0], "Hf85": [1.94, 0.36, -0.46], "Pt5": [0.58, 0.07, 1.98], "Hf182": [-1.36, -1.62, -0.64], "O94": [-0.66, -0.87, -2.27], "O81": [0.29, -2.82, -0.17], "O91": [1.34, 2.49, -0.49], "Pt1": [-2.0, -0.57, 2.07], "O155": [2.76, -1.46, -0.01], "O116": [2.11, -0.06, -2.3], "Pt2": [-1.21, 2.18, 1.95], "O114": [-2.32, 1.51, -1.55], "Hf178": [-0.62, 2.87, -1.38], "Pt4": [0.07, -2.71, 1.86], "O181": [0.01, 1.72, -2.97], "Pt6": [1.45, 2.65, 1.8], "O203": [-3.35, -0.9, -0.82]}}}, "other_minima_without_the_electronic_search": {"r²SCAN": [{"eV_higher": 0.12, "bonded_to": "two Hf and one Pt"}, {"eV_higher": 0.27, "bonded_to": "two Hf and one Pt"}, {"eV_higher": 0.54, "bonded_to": "two Hf and one Pt"}, {"eV_higher": 0.62, "bonded_to": "two Hf and one Pt"}]}, "electrons": {"HSE06": {"oxide_edges_nearest_the_defect_in_the_clean_stack_eV": {"valence": -2.13, "conduction": 3.43}, "those_edges_as_the_layer_of_defects_shifts_them_eV": {"valence": -1.83, "conduction": 3.72}, "peaks_that_it_adds_in_that_gap": "none found", "bader_electrons_gained_by_the_electrode": -0.84, "bader_charges": {"O214": -1.16, "Hf85": 2.64, "Pt5": 0.09, "Hf182": 2.68}, "their_changes_from_the_clean_stack": {"Hf85": 0.06, "Pt5": 0.45, "Hf182": 0.06}, "shift_of_the_oxide's_bands_eV_by_distance_from_that_interface": {"5 Å": 0.3, "7 Å": 0.39, "10 Å": 0.37, "13 Å": 0.25, "15 Å": 0.13}}, "LAK": {"oxide_edges_nearest_the_defect_in_the_clean_stack_eV": {"valence": -1.64, "conduction": 2.94}, "those_edges_as_the_layer_of_defects_shifts_them_eV": {"valence": -1.38, "conduction": 3.21}, "peaks_that_it_adds_in_that_gap": "none found", "bader_electrons_gained_by_the_electrode": -0.86, "bader_charges": {"O214": -1.18, "Hf85": 2.65, "Pt5": 0.09, "Hf182": 2.68}, "their_changes_from_the_clean_stack": {"Hf85": 0.06, "Pt5": 0.46, "Hf182": 0.06}, "shift_of_the_oxide's_bands_eV_by_distance_from_that_interface": {"5 Å": 0.26, "7 Å": 0.34, "10 Å": 0.33, "13 Å": 0.22, "15 Å": 0.11}}, "r²SCAN": {"oxide_edges_nearest_the_defect_in_the_clean_stack_eV": {"valence": -1.56, "conduction": 2.88}, "those_edges_as_the_layer_of_defects_shifts_them_eV": {"valence": -1.31, "conduction": 3.14}, "peaks_that_it_adds_in_that_gap": "none found", "bader_electrons_gained_by_the_electrode": -0.83, "bader_charges": {"O214": -1.14, "Hf85": 2.59, "Pt5": 0.08, "Hf182": 2.63}, "their_changes_from_the_clean_stack": {"Hf85": 0.06, "Pt5": 0.44, "Hf182": 0.06}, "spin_on_the_near_atoms_muB": 0.0, "shift_of_the_oxide's_bands_eV_by_distance_from_that_interface": {"5 Å": 0.25, "7 Å": 0.33, "10 Å": 0.32, "13 Å": 0.21, "15 Å": 0.11}}, "PBEsol": {"oxide_edges_nearest_the_defect_in_the_clean_stack_eV": {"valence": -1.36, "conduction": 2.53}, "those_edges_as_the_layer_of_defects_shifts_them_eV": {"valence": -1.14, "conduction": 2.76}, "peaks_that_it_adds_in_that_gap": "none found", "bader_electrons_gained_by_the_electrode": -0.76, "bader_charges": {"O214": -1.08, "Hf85": 2.48, "Pt5": 0.07, "Hf182": 2.51}, "their_changes_from_the_clean_stack": {"Hf85": 0.07, "Pt5": 0.41, "Hf182": 0.06}, "spin_on_the_near_atoms_muB": 0.0, "shift_of_the_oxide's_bands_eV_by_distance_from_that_interface": {"5 Å": 0.22, "7 Å": 0.29, "10 Å": 0.28, "13 Å": 0.19, "15 Å": 0.09}}}, "run_times": ["survey of an interstitial's places with the learned potential PET-MAD (214 atoms): 223 s on 16 vCPUs (Intel Xeon).", "search of the defect's forms with the learned potential PET-MAD (214 atoms): 348 s on 16 vCPUs (AMD EPYC).", "relaxation with r²SCAN, 9 runs (213 to 214 atoms): 173 to 505 s each on 16 vCPUs (AMD EPYC, Intel Xeon).", "single point with r²SCAN, 4 runs (213 to 214 atoms): 204 to 691 s each on 32 vCPUs (AMD EPYC).", "relaxations with a learned potential, and not DFT (214 atoms): 13 s on one shared H100.", "single point with HSE06, 3 runs (213 to 214 atoms): 74 to 437 s each on one H200.", "single point with LAK (213 atoms): 2,250 s on 32 vCPUs (AMD EPYC).", "single point with LAK, 2 runs (213 to 214 atoms): 435 to 518 s each on 16 vCPUs (AMD EPYC).", "single point with PBEsol, 2 runs (213 to 214 atoms): 351 to 649 s each on 32 vCPUs (AMD EPYC)."]}